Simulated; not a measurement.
{"formula": "Cu2ZnSnSeS3", "space_group": "P1", "property": "point defect", "of": {"defect": "Sn vacancy"}, "method": {"name": "HSE06 supercell at one k-point, with the atoms held where r²SCAN left them after a search in PBEsol, and corrected for its size", "program": "VASP 6.6.1, with our DFT code for the band gap and the permittivities, and pydefect 0.10.1 for the correction"}, "notes": ["Charges from +2 to −4 were calculated, in a supercell of 48 atoms whose images lie 10.3 Å apart. There, at one mean-value k-point, away from Γ, VASP relaxed 56 defect structures with PBEsol, and then, with r²SCAN, the best at each charge that the defect held. A relaxation stops, often at its first step in the second functional, once it is predicted to gain under 4 meV more in the first or 8 meV in the second, and that gain is counted. One that runs out of steps may have up to 50 meV left. The size correction (after Kumagai and Oba) uses a static permittivity of 11.3 to 12.0 by axis, from our DFT code's perturbation theory with r²SCAN. That functional gives this crystal a direct gap of only 0.37 eV, so the permittivity is a rough one, from a coarse k-mesh that avoids the points of high symmetry.", "VASP then ran HSE06 on six of the defect's structures and on the perfect cell, with the atoms held. Those are the states that were stable in r²SCAN or might become so, and the hybrid hasn't tested any other charge. The valence-band top is the perfect cell's highest level, moved by r²SCAN's step from its k-point to the true top, and the gap of 1.2 eV is HSE06's by our DFT code. These values leave out spin–orbit coupling, which hardly changes the ground state's gap.", "The remaining notes are on the crystal's structure and ground state.", "r²SCAN puts Cu's and Ag's filled d levels too high, so such a compound's gap is typically 0.6 to 1.1 eV too narrow, and can close."], "caution": "Some of these results are doubtful; see the notes after them.", "values": {"host_band_gap_eV": 1.16, "further_charges_may_be_stable": true}, "structure": {"cell": {"a": 5.484, "b": 5.479, "c": 6.722, "alpha": 114.16, "beta": 114.22, "gamma": 89.84}, "sites": [["Cu", "1a", 0, 0, 0], ["Cu", "1a", 0.2061, 0.736, 0.4715], ["Zn", "1a", 0.4732, 0.5179, 0.9916], ["Sn", "1a", 0.7311, 0.2601, 0.4845], ["Se", "1a", 0.5979, 0.1151, 0.7468], ["S", "1a", 0.1143, 0.6496, 0.7428], ["S", "1a", 0.3364, 0.3847, 0.2277], ["S", "1a", 0.8604, 0.8702, 0.2272]], "relaxed_in": "r²SCAN", "starting_structure": "a calculated one from the Materials Project"}, "ground_state": {"method": "r²SCAN", "program": "our DFT code", "energy_above_hull_meV_per_atom": 13, "magnetic_order": "none"}, "notes_on_the_results": {"notes": ["As the Fermi level rises through the gap, the defect's charge goes from +2 to +1, then 0, then −3. (+2/+1) lies 0.17 eV above the valence-band top and 0.98 eV below the conduction-band bottom. (+1/0) lies 0.54 eV above the valence-band top and 0.62 eV below the conduction-band bottom. (0/−3) lies 1.07 eV above the valence-band top and 0.09 eV below the conduction-band bottom. It takes more than one electron at once (negative U), and there the charge −1 lies 0.27 eV higher and −2 lies 0.07 eV higher.", "Counting from the valence-band top, the study from r²SCAN's energies, in the same gap, has (+2/+1) at 0.23 eV; (+1/−2) at 0.61 eV.", "At a charge of −3, with one unpaired electron and 45% of the atoms' spin on one Se and one S, its 3 nearest S (at first 2.45 Å away) move about 0.1 Å inwards, and its nearest Se (at first 2.55 Å away) moves about 0.25 Å inwards. At a charge of 0, one Se atom nearby moves 3.1 Å, into the empty site, and then has 3 S at 2.43 to 2.51 Å. At a charge of +1, with one unpaired electron and 69% of the atoms' spin on one Se and three S, one Se atom nearby moves 2.7 Å, into the empty site, and then has 3 S at 2.42 to 2.47 Å. At a charge of +2, one Se atom nearby moves 2.6 Å, into the empty site, and then has 3 S at 2.32 to 2.39 Å.", "At a charge of −2 or above, the vacancy's holes can bond the anions around it in many ways. So further starting structures brought those anions together, or moved one towards the empty site. The most promising new structures, if any, were also relaxed in r²SCAN, and count where it finds them clearly lower. A still lower one isn't ruled out. That near the valence-band top, and at so high a charge, (+2/+1) may not lie in the gap at all, given the error of the correction for the cell's size. That near the conduction-band bottom, and at so high a charge, (0/−3) may not lie in the gap at all, given the error of the correction for the cell's size.", "At a charge of 0, +1 and +2 it has in effect become Se on Sn's site beside a vacancy of Se. No barrier to that change was calculated, so a plain vacancy may persist, with other levels. Only the nearest neighbours are listed, so longer bonds may be left out."], "on_the_method": {"known_error": "This sort of defect wasn't checked systematically, but donors' levels deeper than 0.1 eV were 0.3 eV from measured ones on average, and anion vacancies' 0.5 eV."}}, "run_times": {"this_property": ["Our DFT code, r²SCAN single point (8 atoms, 72 k-points): 13 s on 4 vCPUs (AMD EPYC).", "Our DFT code, HSE06 single point with band energies (8 atoms, 100 k-points, bands at 2 k-points): 2.4 min on 16 vCPUs (AMD EPYC).", "Our DFT code, r²SCAN single point with band energies (8 atoms, 160 k-points, bands at 4 k-points): 27 s on 4 vCPUs (AMD EPYC).", "Our DFT code, r²SCAN DFPT permittivity and Born charges with their ground state (8 atoms, 4×4×4 k-mesh): 95 s on 16 vCPUs (AMD EPYC).", "Our DFT code, r²SCAN DFPT Γ-point phonons with their ground state (8 atoms, 4×4×4 k-mesh): 40 s on 16 vCPUs (AMD EPYC).", "pydefect, finite-size charge corrections, 54 runs: 2 to 4 s each on 4 vCPUs, summing to 2.5 min.", "Its runs, timed or not, include those on the perfect crystal, and the semilocal search for the defect's structures."]}}